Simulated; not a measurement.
{"series": "Mo adatoms on Ti(0001), under strain", "what_changes": "the biaxial strain", "about": "These values are gathered from the members' own records, and the series may have further members that aren't given here. A pair of members is compared in the methods that have both. The methods disagree on it if two put it in opposite orders, each by more than any stated margin, and it's otherwise too close to tell if one is within that margin. Signs are counted likewise. A percentage is null where the mean size is within the margin. Agreement between methods doesn't show that they're right.", "quantities": [{"quantity": "barrier for hopping, in the easiest direction, in eV", "methods_and_checks": [{"for": ["3% of biaxial compression", "1.5% of biaxial compression", "1.5% of biaxial tension", "3% of biaxial tension"], "about": "Plane-wave PAW in the DFT code. Sites and paths were searched on a learned potential that was corrected to each member's first method, and were converged in every semilocal one, while any hybrid's values are single points. A barrier for hopping is the highest saddle on the lowest route that was found from the adatom's lowest site to a copy of it, less that site's energy. On flat faces, mostly of metals, r²SCAN+rVV10's barriers have a median error of 26% against 87 measurements, which misses our mark of 20%. No strained, capped, alloyed or partly covered metal was among them."}, {"for": ["no strain"], "about": "Plane-wave PAW in the DFT code. Sites and paths were searched on a learned potential that was corrected to each member's first method, and were converged in every semilocal one, while any hybrid's values are single points. A barrier for hopping is the highest saddle on the lowest route that was found from the adatom's lowest site to a copy of it, less that site's energy. On flat faces, mostly of metals, r²SCAN+rVV10's barriers have a median error of 26% against 87 measurements, which misses our mark of 20%."}], "members": [{"member": "3% of biaxial compression", "note": "Its own record lists a doubt.", "PBEsol": 0.276, "r²SCAN+rVV10": 0.04, "RPBE": 0.133}, {"member": "1.5% of biaxial compression", "note": "Its own record lists a doubt.", "PBEsol": 0.231, "r²SCAN+rVV10": 0.033, "RPBE": 0.134}, {"member": "no strain", "note": "Its own record lists a doubt.", "PBEsol": 0.229, "r²SCAN+rVV10": 0.05, "RPBE": 0.152}, {"member": "1.5% of biaxial tension", "note": "Its own record lists a doubt, and the adatom is only metastable on the surface.", "PBEsol": 0.231, "r²SCAN+rVV10": 0.075, "RPBE": 0.163}, {"member": "3% of biaxial tension", "note": "Its own record lists a doubt.", "PBEsol": 0.215, "r²SCAN+rVV10": 0.102, "RPBE": 0.146}], "agreement": {"margin": 0.02, "all methods": {"on_each_member's_sign": {"agree": 5, "disagree": 0}, "on_each_pair's_order": {"agree": 0, "disagree": 2, "too_close_to_tell": 8}}, "r²SCAN+rVV10 against PBEsol": {"on_each_member's_sign": {"agree": 5, "disagree": 0}, "on_each_pair's_order": {"agree": 0, "disagree": 2, "too_close_to_tell": 8}, "mean_difference": -0.176, "mean_absolute_difference_as_percent_of_the_mean_size": 74.6, "mean_absolute_difference_in_changes_between_members_as_percent_of_their_mean_size": 232.3}, "RPBE against PBEsol": {"on_each_member's_sign": {"agree": 5, "disagree": 0}, "on_each_pair's_order": {"agree": 0, "disagree": 1, "too_close_to_tell": 9}, "mean_difference": -0.0908, "mean_absolute_difference_as_percent_of_the_mean_size": 38.4, "mean_absolute_difference_in_changes_between_members_as_percent_of_their_mean_size": 143.5}}}, {"quantity": "adsorption energy, in eV", "methods_and_checks": ["Plane-wave PAW in the DFT code. Sites and paths were searched on a learned potential that was corrected to each member's first method, and were converged in every semilocal one, while any hybrid's values are single points. An adsorption energy is from the clean slab and the free atom, and is negative where the atom binds. Against 26 measured adsorption energies of metal atoms, nearly all on metals, r²SCAN+rVV10's median error is 26% (0.53 eV; always guessing the measured median gives 15%), and it binds too strongly in 21. That misses our mark of 10%."], "members": [{"member": "3% of biaxial compression", "note": "Its own record lists a doubt.", "PBEsol": -5.84, "r²SCAN+rVV10": -4.266, "RPBE": -4.302}, {"member": "1.5% of biaxial compression", "note": "Its own record lists a doubt.", "PBEsol": -5.677, "r²SCAN+rVV10": -4.146, "RPBE": -4.229}, {"member": "no strain", "note": "Its own record lists a doubt.", "PBEsol": -5.595, "r²SCAN+rVV10": -4.05, "RPBE": -4.192}, {"member": "1.5% of biaxial tension", "note": "Its own record lists a doubt, and the adatom is only metastable on the surface.", "PBEsol": -5.572, "r²SCAN+rVV10": -3.982, "RPBE": -4.16}, {"member": "3% of biaxial tension", "note": "Its own record lists a doubt.", "PBEsol": -5.572, "r²SCAN+rVV10": -3.946, "RPBE": -4.148}], "agreement": {"margin": 0.02, "all methods": {"on_each_member's_sign": {"agree": 5, "disagree": 0}, "on_each_pair's_order": {"agree": 9, "disagree": 0, "too_close_to_tell": 1}}, "r²SCAN+rVV10 against PBEsol": {"on_each_member's_sign": {"agree": 5, "disagree": 0}, "on_each_pair's_order": {"agree": 9, "disagree": 0, "too_close_to_tell": 1}, "mean_difference": 1.57, "mean_absolute_difference_as_percent_of_the_mean_size": 27.8, "mean_absolute_difference_in_changes_between_members_as_percent_of_their_mean_size": 36.7}, "RPBE against PBEsol": {"on_each_member's_sign": {"agree": 5, "disagree": 0}, "on_each_pair's_order": {"agree": 9, "disagree": 0, "too_close_to_tell": 1}, "mean_difference": 1.44, "mean_absolute_difference_as_percent_of_the_mean_size": 25.6, "mean_absolute_difference_in_changes_between_members_as_percent_of_their_mean_size": 47.7}}}, {"quantity": "barrier for exchange with a surface atom, in eV", "methods_and_checks": [{"for": ["no strain"], "about": "Plane-wave PAW in the DFT code. Sites and paths were searched on a learned potential that was corrected to each member's first method, and were converged in every semilocal one, while any hybrid's values are single points. In an exchange the adatom takes a surface atom's place, and that atom becomes the adatom. On flat faces, mostly of metals, r²SCAN+rVV10's barriers have a median error of 26% against 87 measurements, which misses our mark of 20%."}, {"for": ["1.5% of biaxial tension", "3% of biaxial tension"], "about": "Plane-wave PAW in the DFT code. Sites and paths were searched on a learned potential that was corrected to each member's first method, and were converged in every semilocal one, while any hybrid's values are single points. In an exchange the adatom takes a surface atom's place, and that atom becomes the adatom. On flat faces, mostly of metals, r²SCAN+rVV10's barriers have a median error of 26% against 87 measurements, which misses our mark of 20%. No strained, capped, alloyed or partly covered metal was among them."}], "members": [{"member": "no strain", "note": "Its own record lists a doubt.", "PBEsol": 0.584, "RPBE": 0.975}, {"member": "1.5% of biaxial tension", "note": "Its own record lists a doubt, and the adatom is only metastable on the surface.", "PBEsol": 0.37, "RPBE": 0.81}, {"member": "3% of biaxial tension", "note": "Its own record lists a doubt.", "PBEsol": 0.236, "r²SCAN+rVV10": 0.475}]}]}